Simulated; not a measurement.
{"formula": "GdNiSb", "space_group": "F-43m", "property": "band gap", "method": {"name": "HSE06, without phonons or spin–orbit coupling, but for the values that name the coupling", "program": "dft", "known_error": "In our tests on eight compounds of Cr, Fe, Co or Ni without moments, HSE06's gap was always wider than the measured one, by 0.5 to 2.3 eV, about as much as it lay above plain r²SCAN's."}, "notes": ["Whether the gap is direct is judged in the zone of the magnetic cell, which is twice as large as the crystal's primitive cell and folds its bands.", "That is with the moments along c, and is only an estimate, since a magnet's band edges may be other states in the two methods.", "The remaining notes are on the crystal's structure and ground state.", "r²SCAN can choose the wrong magnetic order, or give one to a crystal that really has none."], "caution": "The crystal's structure or ground state is in some doubt; see the notes after the results.", "values": {"band_gap_eV": 0.5, "gap_type": "indirect", "least_direct_gap_eV": 1.55, "band_gap_with_spin_orbit_eV": 0.47}, "structure": {"cell": {"a": 6.374}, "sites": [["Gd", "4a", 0, 0, 0], ["Ni", "4c", 0.25, 0.25, 0.25], ["Sb", "4b", 0.5, 0.5, 0.5]], "relaxed_in": "r²SCAN", "starting_structure": "a calculated one from the Materials Project"}, "ground_state": {"method": "r²SCAN", "program": "dft", "energy_above_hull_meV_per_atom": 0, "band_gap_eV": 0.45, "band_gap_with_spin_orbit_eV": 0.42, "magnetic_order": "antiferromagnetic"}, "notes_on_the_results": {"notes": ["The gap with spin–orbit coupling is HSE06's, less the 0.03 eV that the coupling takes from the gap in r²SCAN on this structure.", "The remaining notes are on the crystal's structure and ground state.", "Learned potentials relaxed some other structures of this formula and put them higher, and DFT didn't calculate them, so one may still be lower."]}, "run_times": {"this_property": ["HSE06 single point with band energies (6 atoms, 64 k-points, bands at 1 k-point, spin-polarised): 39 s on 16 vCPUs (AMD EPYC).", "PBEsol+U single point (6 atoms, 25 k-points, spin-polarised): 5 s on 4 vCPUs (AMD EPYC).", "HSE06 single point (6 atoms, 64 k-points, spin-polarised): 64 s on 16 vCPUs (AMD EPYC).", "Together these used 28 vCPU-minutes."]}}